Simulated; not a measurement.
{"formula": "CoSb2O6", "space_group": "P4_2/mnm", "property": "relaxed structure and ground state", "method": {"name": "vdW-DF3-opt2", "program": "VASP 6.6.1", "in_general": "The crystal is relaxed with density functional theory in VASP, a plane-wave PAW code, using vdW-DF3-opt2, a nonlocal van der Waals functional, with spin. DFT starts from a learned potential's guess (PET-MAD or PET-OMat) where that lies near the starting structure, and from the starting structure too where the guess goes far. A few collinear magnetic orders are tried wherever a moment survives, and the relaxation keeps the starting symmetry unless such an order lowers it. All this is at 0 K, for perfectly ordered crystals, without zero-point energy, spin–orbit coupling or a Hubbard U. VASP gives the energies, forces and stresses, and our own optimiser moves the atoms and the cell, with the stress corrected for the finite cutoff.", "caveats": ["This functional's exchange is a GGA's, which makes a magnetic insulator's gap far too narrow, or closes it. In our test rev-vdW-DF2 gave NiCl₂ 1.0 eV, where HSE06 gave 4.2.", "The ground state's runs didn't search the filling of the open d or f shell, so a state of lower energy, perhaps with a gap, may have been missed."]}, "notes": ["This functional's exchange is a GGA's, which makes a magnetic insulator's gap far too narrow, or closes it. In our test rev-vdW-DF2 gave NiCl₂ 1.0 eV, where HSE06 gave 4.2."], "structure": {"cell": {"a": 4.68, "c": 9.453}, "sites": [["Co", "2a", 0, 0, 0], ["Sb", "4e", 0, 0, 0.3327], ["O", "4f", 0.305, 0.305, 0], ["O", "8j", 0.3048, 0.3048, 0.3311]], "relaxed_in": "vdW-DF3-opt2", "starting_structure": "a measured one from the Crystallography Open Database", "before_relaxation": {"space_group": "P4_2/mnm", "cell": {"a": 4.65, "c": 9.276}, "sites": [["Co", "2a", 0, 0, 0], ["Sb", "4e", 0, 0, 0.3358], ["O", "4f", 0.3082, 0.3082, 0], ["O", "8j", 0.3026, 0.3026, 0.3264]]}}, "values": {"volume_Å3_per_atom": 11.5, "density_g_per_cm3": 6.39, "formation_energy_eV_per_atom": -1.377, "band_gap_eV": 0.0, "magnetic_order": "antiferromagnetic", "net_spin_moment_μB_per_formula_unit": 0.0, "largest_atomic_spin_moment_μB": 2.47}, "measured": ["Measured at an unlisted temperature: a = 4.650 Å and c = 9.276 Å (Reimers et al., Journal of Solid State Chemistry 83, 20, 1989; COD 1530639). The relaxed volume is 3.2% larger. In the measured cell, the relaxed fractional coordinates put every atom within 0.05 Å of its measured place."], "notes_on_the_results": {"notes": ["Relaxed CoSb₂O₆: space group P4_2/mnm, 18 atoms in the primitive cell, 11.50 Å³ per atom, 6.39 g/cm³", "Neighbours: Co has 6 O (2 at 2.02 and 4 at 2.05 Å) [CoO₆ octahedron, angles 78 to 102°]. Sb has 6 O (4 at 2.02 and 2 at 2.04 Å) [SbO₆ octahedron, angles 78 to 101°]. O1 has 1 Co at 2.02 Å and 2 Sb at 2.04 Å. O2 has 2 Sb at 2.02 Å and 1 Co at 2.05 Å. The shortest Co–Sb distance is 3.14 Å and Sb–Sb 3.16 Å.", "Formation energy: −1.377 eV per atom, from ferromagnetic hcp Co (space group P6_3/mmc), rhombohedral Sb (space group R-3m) and O₂ molecules.", "Magnetism: antiferromagnetic, with no net moment. Spins are opposed in half of the Co–Co pairs at 4.68 Å and in half at 5.77 Å. The spins form (100) layers 2.3 Å apart, two up and two down. The moments within atomic spheres, whose radii are about 0.4 of each atom's shortest bond and so grow with it, are Co ±2.47, O1 ±0.05, O2 ±0.05 μB.", "This is the lowest state found from six collinear starts. On the structure relaxed from parallel spins, rougher runs with fewer k-points give the states these energies in meV per Co, by the share of Co–Co pairs that are opposed: this order (half at 4.68 Å and half at 5.77 Å), −13.3; parallel, 0; all at 4.68 Å and half at 5.77 Å, +2.8; none at 4.68 Å and half at 5.77 Å, +5.5. With the full k-points, and relaxed only where that promised a gain, this state lies 9.8 meV per Co below parallel spins. Relaxing this order promised next to no gain, so its structure is the one to which the parallel start relaxed. The list leaves out further states, from +12.4 up.", "Band gap (vdW-DF3-opt2): none, or under 0.05 eV, as the valence and conduction bands touch or nearly do. The density of states at the Fermi level, averaged over about 0.1 eV, is 0.17 per eV per atom."]}, "run_times": {"this_calculation": ["VASP, vdW-DF3-opt2 single point, 13 runs: from 47 s (18 atoms, 64 k-points, light settings) to 89 min (36 atoms, 108 k-points, spin-polarised) on 32 vCPUs, summing to 2.8 h.", "The learned potential PET-OMat, finite-difference Hessian to precondition DFT's relaxation, 3 runs (18 atoms): 12 to 16 s each on 4 vCPUs, summing to 41 s.", "VASP, vdW-DF3-opt2 relaxation, 3 runs (18 atoms): from 5.5 min (100 k-points, spin-polarised, 4 steps) to 6.6 min (216 k-points, 4 steps) on 32 vCPUs, summing to 18 min.", "VASP, vdW-DF3-opt2 single point with band energies, 3 runs (36 atoms, 108 k-points, spin-polarised): from 30 min (bands at 22 k-points) to 49 min (bands at 61 k-points) on 32 vCPUs (Intel Xeon), summing to 1.8 h.", "Together these used 158 vCPU-hours."]}}